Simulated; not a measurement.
{"material": "amorphous Ge₃₈Sb₂₅Se₃₇", "nominal_atomic_percent": {"Ge": 38.0, "Sb": 25.0, "Se": 37.0}, "how_its_cells_were_made": "A learned potential (a NEP) cooled 6 melts of about 100 atoms (starting temperature 1200 K) at 0.7 K/ps, under 0.3 GPa, and another, PET-MAD, annealed them. VASP, in r²SCAN+rVV10 without spin, then relaxed each glass's atoms and volume at 0 K. The melts were cooled under a load, which was chosen to bring six trial glasses near their measured densities. So fast a quench leaves more disorder than a real glass has, and the composition may really crystallise or unmix.", "cells": 6, "density": {"method": "The volume that VASP's r²SCAN+rVV10 gave after the learned potential's quench.", "known_error": "It was about 4% under the measured density in 32 chalcogenide glasses and films.", "g_per_cm3": 5.23}, "thermal_conductivity": {"method": "Calculated by the harmonic theory of Allen and Feldman, in r²SCAN+rVV10 without spin, by our plane-wave PAW DFT code. That relaxed each cell's atoms again at its volume, to 0.003 eV/Å, and found its force constants by perturbation theory, at 300 eV and Γ. They were interpolated to 4×4×4 wavevectors. The long-ranged forces of the Born charges are left out in every cell, and the levels there are smeared by 0.05 eV. A mode's diffusivity sums its couplings to the others by the heat flux, and we gave that sum's delta function a Gaussian's standard deviation of 0.37 to 0.42 meV, which is four spacings of the lower half of the modes. The modes have Bose–Einstein statistics, and the structure is frozen at every temperature. Anharmonicity, the long free paths of sound waves, any electrons' heat and a film's interfaces are left out.", "known_error": "It usually reads low, and it failed its check on changes. For about 35 chalcogenide glasses and films at room temperature, it gave a median of about 0.75 of the measured value, and 0.6 to 1.15 for eight in ten. Most bulk selenides read about 0.7, as did Ge₂Sb₂Te₅, the best-measured film, while one laboratory's films and two Te-rich glasses mostly read high. It followed the changes among bulk Ge–Ga–Se glasses, but among like tellurides it did worse than assuming none. Other temperatures are unchecked, and many such glasses soften or crystallise below 600 K.", "numerical_tests": "In tests on about ten chalcogenide cells, another k-point moved the value at 300 K by up to 4%, and the recommended 500 eV by about 1% at most. Leaving out the Born charges' forces lowered it by 2 to 6%. VASP's force constants, with our own sum, gave 7% more in one cell. Twice the atoms moved GeSe₂'s by −1 ± 3%.", "at_300_k_w_per_m_k": 0.181, "its_standard_error_over_the_cells": 0.002, "by_cell_at_300_k_w_per_m_k": {"1": 0.184, "2": 0.187, "3": 0.175, "4": 0.186, "5": 0.176, "6": 0.18}, "thermal_diffusivity_at_300_k_mm2_per_s": 0.127, "by_temperature_w_per_m_k": {"100 K": 0.164, "150 K": 0.174, "200 K": 0.178, "250 K": 0.18, "300 K": 0.181, "400 K": 0.182, "500 K": 0.183, "600 K": 0.183}, "notes_on_the_results": {"cautions": ["Cell 5: Its response to a field was very uneven, or off by over 10% by the program's estimate, so it was run again without the field."]}}, "minimum_thermal_conductivity": {"method": "Cahill and Pohl's formula, for comparison, with the speeds of sound from Voigt's averages of VASP's r²SCAN+rVV10 elastic constants. For those a learned potential proposed how the ions follow a strain.", "known_error": "It reads high. For about 35 chalcogenides, the value at 300 K was a median 1.3 times the measured one, and 1.1 to 2.1 for eight in ten. Such cells' Young's moduli average about 14% under the measured ones, so the speeds are probably a little low.", "longitudinal_and_transverse_speeds_km_per_s": [2.86, 1.6], "at_300_k_w_per_m_k": 0.36, "at_high_temperature_w_per_m_k": 0.37}, "thermodynamics": {"method": "Our harmonic sums over the same r²SCAN+rVV10 modes of our DFT code, at constant volume.", "known_error": "They weren't checked against measurements. They leave out anharmonicity, expansion, the glass transition and the configurational entropy.", "heat_capacity_j_per_g_k": {"100 K": 0.206, "150 K": 0.243, "200 K": 0.26, "250 K": 0.268, "300 K": 0.273, "400 K": 0.279, "500 K": 0.281, "600 K": 0.283}, "vibrational_entropy_at_300_k_j_per_k_and_mole_of_atoms": 41.4, "zero_point_energy_mev_per_atom": 25.0}, "vibrations": {"method": "Our sums over the same harmonic r²SCAN+rVV10 modes and Allen–Feldman diffusivities of our DFT code, with the cells pooled. A participation ratio is 1 where all atoms share a mode's energy equally.", "known_error": "They weren't checked against measurements. In four cells of various glasses, VASP's wavenumbers agreed within about 5 cm⁻¹ (root mean square). So small a cell describes the lowest band poorly, and overstates a localised mode's participation ratio.", "columns": ["per cent of the modes", "their mean diffusivity in mm²/s", "per cent of the conductivity at 300 K", "their mean participation ratio at Γ"], "by_wavenumber_per_cm": {"0 to 20": [1.2, 0.738, 7.4, 0.28], "20 to 40": [7.0, 0.341, 19.8, 0.45], "40 to 60": [11.4, 0.243, 22.7, 0.48], "60 to 80": [12.6, 0.189, 19.5, 0.48], "80 to 100": [10.8, 0.142, 12.5, 0.45], "100 to 120": [7.0, 0.095, 5.4, 0.35], "120 to 140": [5.6, 0.065, 2.9, 0.27], "140 to 160": [6.1, 0.05, 2.4, 0.22], "160 to 180": [6.8, 0.041, 2.2, 0.19], "180 to 200": [6.5, 0.034, 1.7, 0.17], "200 to 220": [7.4, 0.029, 1.6, 0.17], "220 to 240": [6.2, 0.021, 1.0, 0.12], "240 to 260": [5.1, 0.016, 0.6, 0.11], "260 to 280": [4.4, 0.009, 0.3, 0.07], "280 to 300": [1.6, 0.004, 0.0, 0.05], "300 to 320": [0.3, 0.001, 0.0, 0.03]}}, "run_times": ["r²SCAN+rVV10 relaxation, perturbation theory and Allen–Feldman sums in our DFT code, 6 runs (97 to 103 atoms): 733 to 1,040 s each on 16 vCPUs (AMD EPYC).", "r²SCAN+rVV10 relaxation, perturbation theory with a field and Allen–Feldman sums in our DFT code (97 atoms): 919 s on 16 vCPUs (AMD EPYC)."]}